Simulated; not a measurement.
{"formula": "GeS2", "space_group": "P2_1/c", "property": "surface energy and band edges", "of": {"face": "(0 0 1)", "termination": "3 S, with 2 S at 0.24 Å beneath it as cut"}, "method": {"name": "r²SCAN+rVV10 on a slab, with HSE06 for the band edges that are marked so", "program": "dft", "known_error": "In our tests on ten faces, ionisation energies were on average 0.4 eV off in HSE06 and 0.8 in r²SCAN, and up to 1.1 and 1.7 too low (MgO), and seven faces' affinities 0.3 and 0.4 eV off on average, and up to 0.9 and 1.2; the surface energy is untested."}, "notes": ["Layers, chains or molecules can stay where the learned potential left them, with forces under the limit, so the outer atoms' moves are unsure.", "The cut breaks no bond between nearest neighbours.", "The slab is bare and stoichiometric. A learned potential (PET-OMat) chose its cut and starting positions, from which r²SCAN+rVV10 relaxed it, with its middle held. A reconstruction may have been missed.", "The remaining notes are on the crystal's structure and ground state.", "A real form can lie above another if it is made at high pressure or temperature. DFT can also misrank two forms, as r²SCAN puts rutile above anatase, and hcp Co above bcc.", "The gap in r²SCAN+rVV10 is typically 20 to 30% too narrow, by our tests."], "caution": "The crystal's structure or ground state is in some doubt; see the notes after the results.", "structure": {"cell": {"a": 6.719, "b": 16.122, "c": 11.445, "beta": 90.79}, "sites": [["Ge", "4e", 0.1576, 0.1527, 0.279], ["Ge", "4e", 0.1734, 0.6925, 0.7761], ["Ge", "4e", 0.329, 0.1516, 0.7208], ["Ge", "4e", 0.3399, 0.5026, 0.7045], ["S", "4e", 0.0731, 0.1691, 0.5998], ["S", "4e", 0.1686, 0.6772, 0.2133], ["S", "4e", 0.1763, 0.6091, 0.622], ["S", "4e", 0.2213, 0.0364, 0.3779], ["S", "4e", 0.2727, 0.1129, 0.1053], ["S", "4e", 0.3293, 0.2442, 0.8633], ["S", "4e", 0.3332, 0.0257, 0.8006], ["S", "4e", 0.4202, 0.6677, 0.9019]], "relaxed_in": "r²SCAN+rVV10", "starting_structure": "a measured one from the Crystallography Open Database", "slab": {"atoms": 96, "thickness_A": 22.9, "surface_cell": {"a": 6.72, "b": 16.12, "gamma": 90.0}}}, "values": {"surface_energy_J_per_m2": 0.097, "cleavage_energy_meV_per_A2": 12.1, "ionisation_energy_eV": 6.71, "electron_affinity_eV": 3.99, "ionisation_energy_hse06_eV": 7.13, "electron_affinity_hse06_eV": 3.66, "gap_at_face_eV": 2.72, "tensile_surface_stress_averaged_over_directions_N_per_m": 0.0, "outer_atoms_move_out_from_slab_middle_A": {"S": 0.02}}, "ground_state": {"method": "r²SCAN+rVV10", "program": "dft", "energy_above_hull_meV_per_atom": 8, "magnetic_order": "none"}, "notes_on_the_results": {"notes": ["The remaining notes are on the crystal's structure and ground state.", "The crystal lies 8 meV per atom above another structure of this formula, a measured one (COD 1528803) in space group I-42d, whose strongest bonds, judged by their lengths, form a three-dimensional network."]}, "run_times": {"this_property": ["The learned potential PET-OMat, first guess at the structure, which DFT may not use (48 atoms): 14 s on 4 vCPUs (AMD EPYC).", "The learned potential PET-OMat, screening and relaxations of candidate slabs, 3 runs: from 4.6 min (at most 128 atoms, 1 face) to 11 min (at most 128 atoms, 10 faces) on 16 vCPUs (AMD EPYC), summing to 22 min.", "r²SCAN+rVV10 relaxation in a fixed cell, 5 runs (3 k-points, cell with vacuum): from 20 s (48 atoms, 5 steps) to 3.9 min (96 atoms, 18 steps) on 16 vCPUs, summing to 9.1 min.", "r²SCAN+rVV10 single point, 8 runs: from 11 s (48 atoms, 2 k-points, cell with vacuum) to 75 s (144 atoms, 3 k-points, cell with vacuum) on 16 vCPUs, summing to 4.0 min.", "r²SCAN+rVV10 single point with band energies, 4 runs: from 9 s (48 atoms, 6 k-points, bands at 1 k-point) to 3.1 min (144 atoms, 3 k-points, bands at 11 k-points, cell with vacuum) on 16 vCPUs, summing to 5.4 min.", "HSE06 single point with band energies (48 atoms, 4 k-points, bands at 2 k-points): 46 s on 32 vCPUs (AMD EPYC).", "HSE06 single point (48 atoms, 2 k-points, cell with vacuum): 4.3 min on 16 vCPUs (AMD EPYC).", "Together these used 12 vCPU-hours.", "These runs were for 3 cuts of its faces together."]}}